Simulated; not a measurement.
{"formula": "Ni3Cu3Zn", "space_group": "P6_3/m", "property": "Bader charges", "method": {"name": "r²SCAN, with Bader's analysis of the density", "program": "our DFT code", "known_error": "In our tests on over 100 crystals, our DFT code's and VASP's mean charges of an element differed by 0.01 e in the median, and by about 0.3 e at most, in perchlorates, where our DFT code's match a calculation with all the electrons."}, "notes": ["A Bader charge is not an oxidation state: in a salt it's usually smaller, and in an alloy it also counts how the atoms share the space.", "Our own script averages the atoms' charges, and gives any maximum of the density on a bond between two like atoms of a non-metal or metalloid to those atoms.", "Electrons between the atoms, as in an electride, count as an atom's unless the density has a maximum there."], "caution": "The crystal's structure or ground state is in some doubt; see the notes after the results.", "values": {"mean_charges_e": {"Ni": -0.07, "Cu": -0.03, "Zn": 0.29}, "mean_basin_volumes_Å3": {"Ni": 11.2, "Cu": 11.3, "Zn": 11.0}}, "structure": {"cell": {"a": 6.633, "c": 4.111}, "sites": [["Ni", "6h", 0.0443, 0.2318, 0.25], ["Cu", "6h", 0.4699, 0.3771, 0.25], ["Zn", "2c", "1/3", "2/3", 0.25]], "relaxed_in": "r²SCAN", "starting_structure": "a calculated one from the Alexandria database"}, "ground_state": {"method": "r²SCAN", "program": "our DFT code", "energy_above_hull_meV_per_atom": 57, "magnetic_order": "antiferromagnetic", "kind_of_order_is_decided_in_this_method": false}, "notes_on_the_results": {"notes": ["The remaining notes are on the crystal's structure and ground state.", "The magnetic order is undecided, since the lowest states are too close to rank with confidence. DFT often gives a metal weak moments that the real one lacks, so this one's may not be real."]}, "run_times": {"this_property": ["Our DFT code, r²SCAN single point with Bader charges (28 atoms, 384 k-points, spin-polarised): 2.0 min on 16 vCPUs (AMD EPYC)."]}}